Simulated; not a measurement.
{"formula": "Al2GeO4(OH)2", "space_group": "C2/c", "property": "infrared spectrum", "method": {"name": "r²SCAN, from the harmonic vibrations at Γ and the Born charges", "program": "dft", "known_error": "In our tests of r²SCAN on 200 measured infrared and Raman lines of 41 crystals, half of the frequencies were within 1.6% and nine in ten within 7%, soft ones worst, but no intensity was compared with a measurement."}, "notes": ["By symmetry, the optical modes are 16Ag + 17Bg, seen in Raman spectra alone; and 15Au + 15Bu, seen in infrared spectra alone.", "Only a few kinds of bond are examined in naming a mode's motion, so it may also stretch others.", "The lines are at their harmonic, transverse frequencies. Stability away from Γ wasn't calculated. Intensities are areas, averaged over directions and for a mole of the formula as it's written. A relative one has the largest as 100, and is null where symmetry forbids the line. Brackets give the direction of the field that is absorbed. Only the main shares of the kinetic energy are given.", "Harmonic stretches of bonds to H lie several per cent above the real ones.", "The remaining notes are on the crystal's structure and ground state.", "The gap in r²SCAN is typically 20 to 30% too narrow, by our tests."], "caution": "Some of these results are doubtful; see the notes after them.", "values": {"infrared_active_lines": 30, "strongest_line_cm-1": 3703, "its_intensity_km_per_mol": 1453, "total_intensity_km_per_mol": 8452, "highest_polar_longitudinal_frequency_cm-1": 3738, "lines": [{"frequency_cm-1": 143, "symmetry": "Bg", "relative_intensity": null, "raman_active": true, "kinetic_energy": "Ge 51%, O 33%"}, {"frequency_cm-1": 150, "symmetry": "Au (∥ b)", "relative_intensity": 0, "raman_active": false, "kinetic_energy": "O 69%, Al 28%"}, {"frequency_cm-1": 170, "symmetry": "Bu (⊥ b)", "relative_intensity": 4, "raman_active": false, "kinetic_energy": "O 51%, Al 30%, Ge 18%"}, {"frequency_cm-1": 183, "symmetry": "Ag", "relative_intensity": null, "raman_active": true, "kinetic_energy": "O 47%, Ge 45%"}, {"frequency_cm-1": 216, "symmetry": "Bg", "relative_intensity": null, "raman_active": true, "kinetic_energy": "Ge 71%, O 23%"}, {"frequency_cm-1": 230, "symmetry": "Bg", "relative_intensity": null, "raman_active": true, "kinetic_energy": "O 78%", "motion": "shifts OH groups"}, {"frequency_cm-1": 230, "symmetry": "Bu (⊥ b)", "relative_intensity": 9, "raman_active": false, "kinetic_energy": "O 54%, Ge 25%, Al 19%"}, {"frequency_cm-1": 238, "symmetry": "Ag", "relative_intensity": null, "raman_active": true, "kinetic_energy": "O 69%, Ge 22%", "motion": "shifts OH groups"}, {"frequency_cm-1": 260, "symmetry": "Au (∥ b)", "relative_intensity": 0, "raman_active": false, "kinetic_energy": "O 65%, Al 26%", "motion": "shifts OH groups"}, {"frequency_cm-1": 262, "symmetry": "Bu (⊥ b)", "relative_intensity": 0, "raman_active": false, "kinetic_energy": "O 86%"}, {"frequency_cm-1": 272, "symmetry": "Bg", "relative_intensity": null, "raman_active": true, "kinetic_energy": "O 76%, Al 20%"}, {"frequency_cm-1": 284, "symmetry": "Ag", "relative_intensity": null, "raman_active": true, "kinetic_energy": "Al 65%, H 16%"}, {"frequency_cm-1": 319, "symmetry": "Bg", "relative_intensity": null, "raman_active": true, "kinetic_energy": "O 43%, H 42%"}, {"frequency_cm-1": 325, "symmetry": "Au (∥ b)", "relative_intensity": 0, "raman_active": false, "kinetic_energy": "Ge 37%, O 31%, Al 30%"}, {"frequency_cm-1": 331, "symmetry": "Bg", "relative_intensity": null, "raman_active": true, "kinetic_energy": "Al 53%, O 42%"}, {"frequency_cm-1": 333, "symmetry": "Bu (⊥ b)", "relative_intensity": 0, "raman_active": false, "kinetic_energy": "O 49%, Ge 33%, Al 15%"}, {"frequency_cm-1": 354, "symmetry": "Ag", "relative_intensity": null, "raman_active": true, "kinetic_energy": "O 60%, Al 20%"}, {"frequency_cm-1": 376, "symmetry": "Bg", "relative_intensity": null, "raman_active": true, "kinetic_energy": "Al 60%, O 28%"}, {"frequency_cm-1": 378, "symmetry": "Au (∥ b)", "relative_intensity": 2, "raman_active": false, "kinetic_energy": "O 84%"}, {"frequency_cm-1": 380, "symmetry": "Ag", "relative_intensity": null, "raman_active": true, "kinetic_energy": "O 90%"}, {"frequency_cm-1": 397, "symmetry": "Bg", "relative_intensity": null, "raman_active": true, "kinetic_energy": "O 74%"}, {"frequency_cm-1": 401, "symmetry": "Ag", "relative_intensity": null, "raman_active": true, "kinetic_energy": "O 60%, Al 26%"}, {"frequency_cm-1": 402, "symmetry": "Bu (⊥ b)", "relative_intensity": 34, "raman_active": false, "kinetic_energy": "O 70%, Al 19%"}, {"frequency_cm-1": 407, "symmetry": "Bu (⊥ b)", "relative_intensity": 37, "raman_active": false, "kinetic_energy": "O 50%, Al 39%"}, {"frequency_cm-1": 413, "symmetry": "Au (∥ b)", "relative_intensity": 28, "raman_active": false, "kinetic_energy": "O 77%, Al 16%"}, {"frequency_cm-1": 449, "symmetry": "Ag", "relative_intensity": null, "raman_active": true, "kinetic_energy": "O 89%", "motion": "stretches Al–O"}, {"frequency_cm-1": 455, "symmetry": "Au (∥ b)", "relative_intensity": 0, "raman_active": false, "kinetic_energy": "O 57%, Al 40%"}, {"frequency_cm-1": 482, "symmetry": "Bg", "relative_intensity": null, "raman_active": true, "kinetic_energy": "O 65%, Al 27%", "motion": "stretches Al–O"}, {"frequency_cm-1": 486, "symmetry": "Au (∥ b)", "relative_intensity": 0, "raman_active": false, "kinetic_energy": "O 70%"}, {"frequency_cm-1": 487, "symmetry": "Bu (⊥ b)", "relative_intensity": 33, "raman_active": false, "kinetic_energy": "O 41%, Al 41%", "motion": "stretches Al–O"}, {"frequency_cm-1": 493, "symmetry": "Ag", "relative_intensity": null, "raman_active": true, "kinetic_energy": "Al 61%, O 32%", "motion": "stretches Al–O"}, {"frequency_cm-1": 512, "symmetry": "Ag", "relative_intensity": null, "raman_active": true, "kinetic_energy": "O 59%, Al 33%", "motion": "stretches Al–O"}, {"frequency_cm-1": 525, "symmetry": "Au (∥ b)", "relative_intensity": 0, "raman_active": false, "kinetic_energy": "O 74%, Al 18%", "motion": "stretches Al–O"}, {"frequency_cm-1": 527, "symmetry": "Bu (⊥ b)", "relative_intensity": 64, "raman_active": false, "kinetic_energy": "O 70%, Al 22%", "motion": "stretches Al–O"}, {"frequency_cm-1": 531, "symmetry": "Bg", "relative_intensity": null, "raman_active": true, "kinetic_energy": "O 59%, Al 30%", "motion": "stretches Al–O"}, {"frequency_cm-1": 540, "symmetry": "Ag", "relative_intensity": null, "raman_active": true, "kinetic_energy": "Al 42%, H 32%, O 25%"}, {"frequency_cm-1": 560, "symmetry": "Bg", "relative_intensity": null, "raman_active": true, "kinetic_energy": "O 46%, Al 31%, H 22%", "motion": "stretches Al–O"}, {"frequency_cm-1": 561, "symmetry": "Bu (⊥ b)", "relative_intensity": 4, "raman_active": false, "kinetic_energy": "O 44%, H 34%, Al 20%", "motion": "stretches Al–O"}, {"frequency_cm-1": 582, "symmetry": "Au (∥ b)", "relative_intensity": 91, "raman_active": false, "kinetic_energy": "O 50%, Al 37%", "motion": "stretches Al–O"}, {"frequency_cm-1": 588, "symmetry": "Bu (⊥ b)", "relative_intensity": 5, "raman_active": false, "kinetic_energy": "O 66%, H 27%", "motion": "stretches Al–O"}, {"frequency_cm-1": 598, "symmetry": "Ag", "relative_intensity": null, "raman_active": true, "kinetic_energy": "O 82%", "motion": "stretches Al–O"}, {"frequency_cm-1": 601, "symmetry": "Au (∥ b)", "relative_intensity": 0, "raman_active": false, "kinetic_energy": "H 42%, O 37%, Al 20%", "motion": "stretches Al–O"}, {"frequency_cm-1": 632, "symmetry": "Au (∥ b)", "relative_intensity": 1, "raman_active": false, "kinetic_energy": "O 51%, H 33%"}, {"frequency_cm-1": 639, "symmetry": "Bu (⊥ b)", "relative_intensity": 9, "raman_active": false, "kinetic_energy": "O 39%, H 30%, Al 27%", "motion": "stretches Al–O"}, {"frequency_cm-1": 646, "symmetry": "Bg", "relative_intensity": null, "raman_active": true, "kinetic_energy": "O 80%", "motion": "stretches Al–O"}, {"frequency_cm-1": 688, "symmetry": "Bu (⊥ b)", "relative_intensity": 26, "raman_active": false, "kinetic_energy": "O 86%", "motion": "stretches Ge–O"}, {"frequency_cm-1": 691, "symmetry": "Bg", "relative_intensity": null, "raman_active": true, "kinetic_energy": "O 73%", "motion": "shifts OH groups"}, {"frequency_cm-1": 694, "symmetry": "Ag", "relative_intensity": null, "raman_active": true, "kinetic_energy": "O 71%, Al 17%", "motion": "shifts OH groups"}, {"frequency_cm-1": 708, "symmetry": "Bg", "relative_intensity": null, "raman_active": true, "kinetic_energy": "O 84%", "motion": "stretches Ge–O and Al–O"}, {"frequency_cm-1": 712, "symmetry": "Bu (⊥ b)", "relative_intensity": 55, "raman_active": false, "kinetic_energy": "O 85%", "motion": "stretches Ge–O"}, {"frequency_cm-1": 761, "symmetry": "Au (∥ b)", "relative_intensity": 7, "raman_active": false, "kinetic_energy": "O 63%, H 21%", "motion": "stretches Ge–O and Al–O"}, {"frequency_cm-1": 797, "symmetry": "Ag", "relative_intensity": null, "raman_active": true, "kinetic_energy": "O 91%", "motion": "stretches Ge–O"}, {"frequency_cm-1": 829, "symmetry": "Au (∥ b)", "relative_intensity": 6, "raman_active": false, "kinetic_energy": "O 96%", "motion": "stretches Ge–O and Al–O"}, {"frequency_cm-1": 832, "symmetry": "Bg", "relative_intensity": null, "raman_active": true, "kinetic_energy": "O 84%", "motion": "stretches Ge–O"}, {"frequency_cm-1": 836, "symmetry": "Ag", "relative_intensity": null, "raman_active": true, "kinetic_energy": "O 99%", "motion": "stretches Ge–O and Al–O"}, {"frequency_cm-1": 867, "symmetry": "Bu (⊥ b)", "relative_intensity": 36, "raman_active": false, "kinetic_energy": "H 79%, O 17%", "motion": "turns OH groups"}, {"frequency_cm-1": 926, "symmetry": "Au (∥ b)", "relative_intensity": 15, "raman_active": false, "kinetic_energy": "H 64%, O 26%", "motion": "turns OH groups"}, {"frequency_cm-1": 1130, "symmetry": "Ag", "relative_intensity": null, "raman_active": true, "kinetic_energy": "H 93%", "motion": "turns OH groups"}, {"frequency_cm-1": 1135, "symmetry": "Bg", "relative_intensity": null, "raman_active": true, "kinetic_energy": "H 92%", "motion": "turns OH groups"}, {"frequency_cm-1": 3681, "symmetry": "Bg", "relative_intensity": null, "raman_active": true, "kinetic_energy": "H 94%", "motion": "stretches O–H"}, {"frequency_cm-1": 3683, "symmetry": "Ag", "relative_intensity": null, "raman_active": true, "kinetic_energy": "H 94%", "motion": "stretches O–H"}, {"frequency_cm-1": 3703, "symmetry": "Bu (⊥ b)", "relative_intensity": 100, "raman_active": false, "kinetic_energy": "H 94%", "motion": "stretches O–H"}, {"frequency_cm-1": 3706, "symmetry": "Au (∥ b)", "relative_intensity": 15, "raman_active": false, "kinetic_energy": "H 94%", "motion": "stretches O–H"}]}, "structure": {"cell": {"a": 5.324, "b": 8.405, "c": 8.954, "beta": 102.29}, "sites": [["Al", "8f", 0.0774, 0.134, 0.4139], ["Ge", "4e", 0, 0.778, 0.25], ["O", "8f", 0.0701, 0.0921, 0.91], ["O", "8f", 0.0955, 0.3492, 0.4594], ["O", "8f", 0.2284, 0.1552, 0.2376], ["H", "8f", 0.0664, 0.4039, 0.0505]], "relaxed_in": "r²SCAN", "starting_structure": "a calculated one from the Materials Project"}, "ground_state": {"method": "r²SCAN", "program": "dft", "energy_above_hull_meV_per_atom": 7, "magnetic_order": "none"}, "notes_on_the_results": {"notes": ["The second strongest line, at 582 cm⁻¹, is 91% as strong as the strongest, so a small error could make them change places.", "The Born charges, as means over directions and each element's atoms, are 3.05 for Al, 3.36 for Ge, −1.77 for O and 0.59 for H. A line's dipole needn't follow from the mean Born charges, since their principal values run from −2.55 to −1.19 for O and from 0.36 to 0.90 for H."]}, "run_times": {"this_property": ["r²SCAN DFPT Γ-point phonons, permittivity and Born charges with their ground state (22 atoms, 48 k-points, further k-points of its own for the field's response): 24 s on 16 vCPUs (AMD EPYC)."]}}